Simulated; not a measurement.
{"material": "AlN with La on 33.3% of the cation sites, as a (0001) film at -2% biaxial strain", "series": ["AlN with 16 X on cation sites, in a cell of 48 formula units, as a film at -2% strain: the element X changes", "AlN with n La on cation sites, in a cell of 48 formula units, as a film at -2% strain: the number n changes", "AlN with 16 La on cation sites, in a cell of 48 formula units, as a film: the strain changes"], "method": "Plane-wave PAW DFT in our DFT code, with static nuclei, in a neutral periodic cell of 48 formula units, Al32La16N48. Structures were searched with the learned potential PET-MAD, which also proposed the steps, and relaxed on r²SCAN+rVV10's forces at the k-point (¼, ¼, ¼). Values in r²SCAN, PBEsol and LDA are each relaxed again in that functional, on its own lattice, and HSE06's are single points on the r²SCAN+rVV10 structures. Energies, gaps and charges are taken on four k-points that include Γ, after a search for lower electronic states, which also tries spin in the main method, and in the others if the gap is narrow. A gap is between the last filled and the first empty level there, a defect's included. The smooth cutoff is centred at 570 eV, or 510 eV in HSE06. The film is a bulk cell with no surfaces, whose plane is held at this strain from the same composition's stress-free wurtzite phase (positive is tensile). Its height is free. The cations are in one fixed quasi-random arrangement. Coordinations are Hoppe's effective ones, with their weighted bond lengths. The layered structure is the wurtzite's own cell, relaxed with each column's mean buckling held at zero, so it needn't be a minimum. Two cells' levels are lined up by the mean electrostatic potential at their N atoms. There is no vibrational, surface or interface energy.", "known_errors": ["The checks against measurements give mean differences, for r²SCAN+rVV10 unless another method is named. Our marks were set beforehand. A value's is in brackets, and changes between compositions or stresses have to be within 50% of their size, with 80% going the right way.", "The lattice constant a, against AlScN and GaScN films: 0.8% off on 13 values (mark 1%); the changes are 31% off; 9 of 9 go the right way. This met our marks.", "The ratio c/a, against AlScN, AlBN, GaScN and ZnMgO films: 0.9% off on 20 values (mark 1.5%); the changes are 33% off; 12 of 12 go the right way. This met our marks.", "The HSE06 gap, against AlScN, AlBN, AlYN and ZnMgO films: 12% off on 13 values (mark 10%); the changes are 39% off; 7 of 8 go the right way. This missed our marks.", "The dopant's share past which rock salt is lower than wurtzite, against where it first appears in films: 33% off on 4 values (mark 25%). This missed our marks. It's 49% against 35 to 40% in AlScN, 37% against 58% in ZnMgO, and 19% against 30% in AlCrN.", "Other dopants weren't checked, nor the effects of vacancies or strain.", "VASP's r²SCAN+rVV10 differs by 1% on 7 energies (of 339 meV per formula unit on average).", "In undoped crystals, on 33 energies (of 350 meV per formula unit on average), the differences from the RPA are 3% for r²SCAN+rVV10, 5% for r²SCAN, 9% for PBEsol, 6% for LDA and 4% for HSE06.", "A doped cell's stress-free phases are searched twice, the second time harder. So a lower form may remain.", "Another quasi-random arrangement of the dopants changed 36 energies between phases by 5% on average, and 27 meV per formula unit at most."], "changes": {"from": "AlN with La on 33.3% of the cation sites, as a (0001) film at 0% biaxial strain", "the wurtzite phase's gap, in eV": {"r²SCAN+rVV10": 0.1, "r²SCAN": 0.09, "PBEsol": 0.08, "LDA": 0.09, "HSE06": 0.1, "methods_agree_on_the_sign": "yes"}, "the wurtzite phase's last filled and first empty levels, in eV": {"HSE06": [0.0, 0.09]}}, "phases": {"wurtzite": {"search": "PET-MAD relaxed 17 starts, of which 17 kept this phase, and r²SCAN+rVV10 refined 1.", "r²SCAN+rVV10": {"a_A": 3.31, "c_A": 5.494, "c_over_a": 1.66, "mean_u": 0.3758, "least_and_most_buckling_of_a_column_A": [0.26, 0.96], "volume_per_cation_site_A3": 26.06, "by_element": {"Al": {"coordination": 3.9, "bond_A": 1.917, "bader_charge_e": 2.47}, "La": {"coordination": 4.0, "bond_A": 2.362, "bader_charge_e": 1.78}, "N": {"coordination": 3.0, "bond_A": 1.941, "bader_charge_e": -2.24}}, "mean_stress_in_the_plane_GPa": -4.9}, "r²SCAN": {"a_A": 3.319, "c_A": 5.504}, "PBEsol": {"a_A": 3.309, "c_A": 5.484}, "LDA": {"a_A": 3.28, "c_A": 5.443}, "gap_eV": {"r²SCAN+rVV10": 2.24, "r²SCAN": 2.26, "PBEsol": 1.8, "LDA": 1.84, "HSE06": 3.0}}, "layered hexagonal (held flat)": {"not_found": "In r²SCAN+rVV10 it distorted past our own limit of 0.40 Å rms. It ended 0.63 Å rms from that lattice's sites. That end lies at +269.1 meV per formula unit from the wurtzite phase."}}, "r²SCAN+rVV10_structure_of_the_wurtzite_phase": {"cell_A": [[9.93, 0.0, 0.0], [0.0, 11.466, 0.0], [0.0, 0.0, 10.988]], "fractional_positions": {"Al": "0.9946 0.0259 0.9834; 0.1660 0.2432 0.9949; 0.9964 0.1517 0.2284; 0.9962 0.0208 0.4983; 0.1408 0.2629 0.5004; 0.9873 0.1707 0.7401; 0.1531 0.4110 0.7523; 0.9950 0.6804 0.2853; 0.1630 0.9364 0.2724; 0.9882 0.5030 0.5259; 0.9822 0.6683 0.7539; 0.1512 0.9195 0.7559; 0.3284 0.1699 0.2628; 0.5113 0.4060 0.2514; 0.5290 0.2524 0.4531; 0.3250 0.4919 0.0107; 0.4920 0.7407 0.9918; 0.5264 0.9224 0.2605; 0.5280 0.7499 0.5064; 0.5141 0.9016 0.7347; 0.8187 0.2442 0.9584; 0.6841 0.1494 0.2614; 0.6924 0.9915 0.4909; 0.8375 0.2490 0.5078; 0.6716 0.1520 0.7114; 0.8310 0.4143 0.7297; 0.6405 0.5000 0.9815; 0.8530 0.9218 0.2644; 0.6897 0.5064 0.5107; 0.8349 0.7529 0.5162; 0.6737 0.6690 0.7359; 0.8427 0.9242 0.7342", "La": "0.1493 0.4017 0.2544; 0.9701 0.4799 0.9933; 0.1127 0.7671 0.0236; 0.1655 0.7720 0.5097; 0.3353 0.9845 0.0166; 0.5163 0.2648 0.0300; 0.3672 0.0216 0.4911; 0.3243 0.1618 0.7413; 0.5285 0.3881 0.7489; 0.3502 0.6735 0.2391; 0.3478 0.4771 0.5008; 0.3421 0.6688 0.7694; 0.6627 0.0084 0.9948; 0.8182 0.3967 0.2702; 0.7909 0.7663 0.9945; 0.6808 0.6645 0.2573", "N": "0.0060 0.9963 0.1782; 0.1639 0.2110 0.1678; 0.9896 0.1794 0.4228; 0.1293 0.4215 0.4620; 0.0008 0.0118 0.6773; 0.1276 0.2602 0.6751; 0.9948 0.1836 0.9214; 0.1798 0.4008 0.9390; 0.9768 0.5384 0.2046; 0.1515 0.7722 0.2557; 0.9749 0.6565 0.4580; 0.1523 0.9649 0.4356; 0.9947 0.5021 0.7080; 0.1335 0.7594 0.7312; 0.9605 0.6594 0.9205; 0.1411 0.9486 0.9226; 0.3490 0.0029 0.2447; 0.5142 0.2339 0.2490; 0.3164 0.2283 0.4255; 0.5659 0.4166 0.4146; 0.3309 0.9553 0.6999; 0.5179 0.2138 0.6250; 0.3283 0.1728 0.9509; 0.4769 0.4357 0.9439; 0.3524 0.4634 0.1858; 0.5254 0.7946 0.1505; 0.3686 0.6785 0.4567; 0.5497 0.8969 0.4282; 0.3151 0.4746 0.7057; 0.5322 0.7537 0.6728; 0.3234 0.6602 0.9988; 0.5107 0.8794 0.9029; 0.6882 0.9961 0.2186; 0.8264 0.2159 0.1496; 0.6940 0.1587 0.4335; 0.8391 0.4123 0.4854; 0.6751 0.9914 0.6709; 0.8287 0.2452 0.6802; 0.6614 0.1766 0.8821; 0.7753 0.3995 0.9039; 0.6454 0.4776 0.1518; 0.8647 0.7711 0.2071; 0.6843 0.6651 0.4660; 0.8548 0.9160 0.4465; 0.6898 0.5156 0.6781; 0.8336 0.7585 0.6941; 0.6242 0.6476 0.9098; 0.8557 0.9440 0.9067"}}, "run_times": ["one phase's search with PET-MAD, and its r²SCAN+rVV10 relaxations in our DFT code (96 atoms): 301 s on 4 vCPUs (AMD EPYC).", "one phase's search with PET-MAD, and its r²SCAN+rVV10 relaxations in our DFT code (96 atoms): 223 s on 8 vCPUs (AMD EPYC).", "one phase's r²SCAN+rVV10 relaxations in our DFT code as a clamped film, with starts and steps from PET-MAD (96 atoms): 516 s on 8 vCPUs (Intel Xeon).", "relaxations in our DFT code, with steps from PET-MAD, with no result as it ran out of memory: 316 s on 8 vCPUs (Intel Xeon).", "one route's r²SCAN+rVV10 relaxations and elastic bands in our DFT code, with starts and steps from PET-MAD (96 atoms): 7,575 s on 16 vCPUs (AMD EPYC).", "r²SCAN+rVV10 single points in our DFT code, with a search for lower electronic states and Bader charges (96 atoms): 518 s on 8 vCPUs (Intel Xeon).", "the phases, bands and saddle relaxed again in r²SCAN, in our DFT code, with steps from PET-MAD (96 atoms): 661 s on 8 vCPUs (Intel Xeon).", "r²SCAN single points in our DFT code, with a search for lower electronic states (96 atoms): 48 s on 8 vCPUs (Intel Xeon).", "the phases, bands and saddle relaxed again in PBEsol, in our DFT code, with steps from PET-MAD (96 atoms): 243 s on 8 vCPUs (Intel Xeon).", "PBEsol single points in our DFT code, with a search for lower electronic states (96 atoms): 32 s on 8 vCPUs (Intel Xeon).", "the phases, bands and saddle relaxed again in LDA, in our DFT code, with steps from PET-MAD (96 atoms): 9,878 s on 8 vCPUs (Intel Xeon).", "LDA single points in our DFT code, with a search for lower electronic states (96 atoms): 58 s on 8 vCPUs (Intel Xeon).", "HSE06 single points in our DFT code, with a search for lower electronic states (96 atoms): 476 s on 16 vCPUs (AMD EPYC)."]}